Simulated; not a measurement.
{"formula": "Tl3YSb2S6", "space_group": "C2/m", "property": "electric field gradients and quadrupole couplings", "method": {"name": "r²SCAN+rVV10", "program": "dft", "known_error": "In our tests on 74 crystals, 83 quadrupole couplings of various elements lay typically 10% from the measured ones, and within 25% four times in five, though small ones can be far off."}, "notes": ["The gradients are for atoms at rest. Vzz is the tensor's principal value of largest size. A coupling is the size of eQVzz/h, for the isotope's tabulated quadrupole moment Q (Stone, IAEA, INDC(NDS)-0833, 2021). A site's number counts its element's sites in the structure's order.", "Spin–orbit coupling is left out, which can move the gradients at and beside Tl and Sb. In our tests it moved some heavy elements' by next to nothing, and Bi's in Bi₂Se₃ by over half.", "We haven't compared a gradient at Tl1 and Tl2 with measurement, so the known error doesn't cover it.", "The remaining notes are on the crystal's structure and ground state.", "Without spin–orbit coupling, a narrow gap in r²SCAN+rVV10 of a compound of Sb, Te, Hg or Tl can be too wide as well as too narrow.", "With spin–orbit coupling a gap in r²SCAN+rVV10 is usually too narrow, so it needn't be nearer the real one than the gap without."], "structure": {"cell": {"a": 6.939, "b": 12.02, "c": 7.719, "beta": 107.4}, "sites": [["Tl", "2a", 0, 0, 0], ["Tl", "4g", 0, 0.3343, 0], ["Y", "2d", 0, 0.5, 0.5], ["Sb", "4h", 0, 0.1665, 0.5], ["S", "4i", 0.2346, 0, 0.7018], ["S", "8j", 0.2337, 0.3339, 0.7035]], "relaxed_in": "r²SCAN+rVV10", "starting_structure": "a calculated one from the Alexandria database"}, "values": {"sites": {"Tl1": {"Vzz_1e21_V_per_m2": -7.79, "asymmetry": 0.37}, "Tl2": {"Vzz_1e21_V_per_m2": -7.83, "asymmetry": 0.22}, "Y": {"Vzz_1e21_V_per_m2": 2.55, "asymmetry": 0.11}, "Sb": {"Vzz_1e21_V_per_m2": -0.74, "asymmetry": 0.17, "Vzz_axis": "at 56° to its shortest bond (to S)", "isotope": "121Sb", "quadrupole_coupling_size_MHz": 9.67, "highest_NQR_line_MHz": 2.88}, "S1": {"Vzz_1e21_V_per_m2": -6.92, "asymmetry": 0.12, "isotope": "33S", "quadrupole_coupling_size_MHz": 11.6, "highest_NQR_line_MHz": 5.82}, "S2": {"Vzz_1e21_V_per_m2": -6.8, "asymmetry": 0.09, "isotope": "33S", "quadrupole_coupling_size_MHz": 11.4, "highest_NQR_line_MHz": 5.71}}}, "ground_state": {"method": "r²SCAN+rVV10", "program": "dft", "energy_above_hull_meV_per_atom": 26, "magnetic_order": "none"}, "notes_on_the_results": {"notes": ["By Löwdin's projections, Sb's p orbital along the axis of Vzz holds 0.75 electrons, and the two across it 0.75 each on average. These counts move charge from anions to cations, so they compare only between sites with like neighbours, and to about 0.03 electron. In our tests an imbalance of under 0.2 electron followed the gradient poorly."]}, "run_times": {"this_property": ["r²SCAN+rVV10 single point with electric field gradients (12 atoms, 135 k-points): 20 s on 16 vCPUs (Intel Xeon).", "r²SCAN+rVV10 single point (12 atoms, 135 k-points): 14 s on 16 vCPUs (Intel Xeon).", "Together these used 9.1 vCPU-minutes."]}}